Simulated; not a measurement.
{"formula": "AgTcCl4", "space_group": "P-1", "property": "relaxed structure and formation energy", "method": {"name": "r²SCAN+rVV10", "program": "dft", "known_error": "On layered crystals in our tests, it missed measured formation enthalpies by 0.08 eV per atom and volumes by 1.9% on average. Its competing phases and elements may have used any of our builds. Put on one zero, their energies agreed within 0.13 meV per atom in nine of ten, but about one magnetic run in fifty ended in another state."}, "notes": ["The hull is built from a list of measured and predicted phases of these elements, in the same method. Most of those were relaxed by a learned potential and then loosely by DFT, which in a few left the potential's cell as it was.", "In our tests the cohesive energies of 22 transition metals missed by 0.4 eV per atom on average, and a compound carries its elements' errors in proportion.", "The density takes Tc's mass number as 98.", "A label such as Cl1 counts that element's sites, in the structure's order.", "The formation energy is relative to fcc Ag, hcp Tc and Cl₂ molecules.", "Our list of phases has no other structure of this formula, so none was compared.", "Technetium has no stable isotope, so this crystal is radioactive.", "Its gap is called direct or indirect in the zone of the magnetic cell, which is twice as large as the crystal's primitive cell and folds its bands.", "Without a U, the gap in r²SCAN+rVV10 of a compound with moments on an open d shell can be several times too narrow.", "r²SCAN+rVV10 can choose the wrong magnetic order, or give one to a crystal that really has none."], "caution": "Some of these results are doubtful; see the notes after them.", "structure": {"cell": {"a": 6.89, "b": 6.714, "c": 7.574, "alpha": 63.93, "beta": 62.53, "gamma": 75.75}, "sites": [["Ag", "2i", 0.1765, 0.0976, 0.1027], ["Tc", "2i", 0.47, 0.1755, 0.4741], ["Cl", "2i", 0.1154, 0.2057, 0.7307], ["Cl", "2i", 0.2057, 0.6719, 0.7998], ["Cl", "2i", 0.3148, 0.321, 0.2287], ["Cl", "2i", 0.4165, 0.7854, 0.2931]], "relaxed_in": "r²SCAN+rVV10", "before_relaxation": {"source": "a calculated one from the Alexandria database", "space_group": "P-1", "cell": {"a": 7.135, "b": 7.288, "c": 7.73, "alpha": 65.91, "beta": 62.96, "gamma": 74.21}, "sites": [["Ag", "2i", 0.224, 0.1857, 0.0052], ["Tc", "2i", 0.3449, 0.0159, 0.4992], ["Cl", "2i", 0.132, 0.2152, 0.7043], ["Cl", "2i", 0.1842, 0.7364, 0.7783], ["Cl", "2i", 0.3452, 0.3062, 0.2166], ["Cl", "2i", 0.3912, 0.8327, 0.2897]]}}, "values": {"formation_energy_eV_per_atom": -0.886, "energy_above_hull_meV_per_atom": 12, "cohesive_energy_eV_per_atom": 3.4, "band_gap_eV": 1.47, "gap_is_direct": false, "least_direct_gap_eV": 1.51, "density_g_per_cm3": 4.14, "volume_Å3_per_atom": 23.24, "magnetic_order": "antiferromagnetic", "kind_of_order_is_decided_in_this_method": true, "net_moment_μB_per_formula_unit": 0.0, "dimensions_of_bonding": 2, "is_polar": false, "nearest_neighbours_Å": {"Tc–Tc": 2.18, "Tc–Cl": 2.3, "Ag–Cl": 2.62}, "neighbours": {"Ag": "6 Cl at 2.62 to 2.95 Å [AgCl₆ trigonal prism; 1 more Cl at 3.51 Å]", "Tc": "1 Tc at 2.18 Å and 4 Cl at 2.30 to 2.36 Å [TcCl₄, all to one side, with angles of 84 to 151°]", "Cl1": "1 Tc at 2.35 Å and 2 Ag at 2.68 and 2.79 Å", "Cl2": "1 Tc at 2.31 Å and 1 Ag at 2.66 Å (Tc–Cl–Ag 124°)", "Cl3": "1 Tc at 2.30 Å and 1 Ag at 2.62 Å (Tc–Cl–Ag 127°)", "Cl4": "1 Tc at 2.36 Å and 2 Ag at 2.65 and 2.95 Å"}, "lowest_mixture_of_other_formulas": [{"formula": "Ag2TcCl6", "space_group": "R-3", "share_of_atoms": 0.75, "formation_energy_eV_per_atom": -0.906, "structure_is_by_analogy": true}, {"formula": "TcCl3", "space_group": "R-3m", "share_of_atoms": 0.222, "formation_energy_eV_per_atom": -0.983, "structure_is_from": "the Materials Project"}, {"formula": "Tc", "share_of_atoms": 0.028}], "energy_above_that_mixture_meV_per_atom": 12}, "notes_on_the_results": {"notes": ["DFT reaches this structure both by itself and after a learned potential has taken the relaxation's first steps. No distortion of lower symmetry was looked for, except any that an order of spins or orbitals brings, so the crystal may be unstable against one.", "The crystal's relaxation moved far from the starting structure.", "Through its 6 Cl, Ag shares edges with 2 Ag and 1 Tc, and corners with 4 Tc. Through its 4 Cl, Tc shares an edge with 1 Ag, and corners with 4 Ag.", "The strongest bonds, judged by their lengths, form layers, and the shortest contact between those is Cl–Cl at 3.36 Å."]}, "run_times": {"relaxation_and_ground_state": ["The learned potential PET-MAD, first guess at the structure, which DFT may not use (12 atoms): 13 s on 4 vCPUs (AMD EPYC).", "r²SCAN+rVV10 single point, 32 runs: from 7 s (12 atoms, 80 k-points, light settings) to 50 s (12 atoms, 6×6×6 k-mesh, spin-polarised) on 16 vCPUs (Intel Xeon), summing to 12 min.", "r²SCAN+rVV10 relaxation, 10 runs: from 16 s (12 atoms, 36 k-points, spin-polarised, 2 steps) to 92 s (12 atoms, 80 k-points, spin-polarised, 18 steps) on 16 vCPUs (Intel Xeon), summing to 6.3 min.", "r²SCAN+rVV10 single point with band energies, 3 runs (24 atoms, 80 k-points, spin-polarised): from 42 s (bands at 15 k-points) to 2.1 min (bands at 90 k-points) on 16 vCPUs (Intel Xeon), summing to 4.0 min.", "Together these used 6.1 vCPU-hours."]}}